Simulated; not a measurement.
{"formula": "Cs2MnPo2", "space_group": "Ibam", "property": "Bader charges", "method": {"name": "r²SCAN+rVV10, with Bader's analysis of the density", "program": "our DFT code", "known_error": "In our tests on over 100 crystals, our DFT code's and VASP's mean charges of an element differed by 0.01 e in the median, and by about 0.3 e at most, in perchlorates, where our DFT code's match a calculation with all the electrons."}, "notes": ["A Bader charge is not an oxidation state: in a salt it's usually smaller, and in an alloy it also counts how the atoms share the space.", "Our own script averages the atoms' charges, and gives any maximum of the density on a bond between two like atoms of a non-metal or metalloid to those atoms.", "The values leave out spin–orbit coupling.", "The remaining notes are on the crystal's structure and ground state.", "Nearly all the compounds of Po from which the hull is built are copies of like elements' compounds, so a missing competing phase is likelier than usual.", "Without spin–orbit coupling, the gap in r²SCAN+rVV10 of a compound of Pb, Bi or Po can be far wider than the real one, as it is in PbTe and Bi₂Te₃.", "With spin–orbit coupling a gap in r²SCAN+rVV10 is usually too narrow, so it needn't be nearer the real one than the gap without.", "r²SCAN+rVV10 can choose the wrong magnetic order, or give one to a crystal that really has none."], "structure": {"cell": {"a": 8.06, "b": 15.543, "c": 7.279}, "sites": [["Cs", "8j", 0.1717, 0.3557, 0], ["Mn", "4a", 0, 0, 0.25], ["Po", "8j", 0.1848, 0.1025, 0]], "relaxed_in": "r²SCAN+rVV10", "starting_structure": "a guess, made by putting other elements into another crystal's structure, with its cell estimated from like compounds, by learned potentials and a fit to DFT's volumes"}, "values": {"mean_charges_e": {"Cs": 0.74, "Mn": 0.81, "Po": -1.15}, "mean_basin_volumes_Å3": {"Cs": 43.3, "Mn": 17.4, "Po": 60.2}}, "ground_state": {"method": "r²SCAN+rVV10", "program": "our DFT code", "energy_above_hull_meV_per_atom": 0, "magnetic_order": "antiferromagnetic"}, "run_times": {"this_property": ["Our DFT code, r²SCAN+rVV10 single point with Bader charges (10 atoms, 96 k-points, spin-polarised): 60 s on 16 vCPUs (Intel Xeon)."]}}